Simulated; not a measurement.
{"material": "amorphous SiO₂/largely crystalline HfO₂ with an oxide layer of 75% Th and 25% Ge", "family": "dipole layers between amorphous silica and largely crystalline hafnia", "design": {"dopant": "Ge", "codopant": "Th", "share": 75}, "added_cations_1e14_per_cm2": {"Ge": 1.81, "Th": 5.44}, "method": "Learned potentials made this structure. NEP89 quenched the two films, and PET-MAD relaxed them, and then, with every mass set to 25 u, melted the middle of the stack at 5000 K, held it at 3200 K for 4.5 ps, cooled it to 1400 K in 9 ps and then to 100 K, and relaxed it. r²SCAN at 500 eV (PAW, Γ point, dipole correction) then relaxed it for up to 12 steps, towards 0.12 eV/Å. Atoms tagged 0 stayed where the potentials put them, and those tagged 2 moved as one body. The undoped stacks' and crystalline oxides' values were calculated beforehand in the DFT code, with the same PAW files. A threshold shift is the vacuum step of a blank, which is the same stack with a layer of HfO₂, less this stack's.", "check_against_measurements": "This method missed its check: for six elements, differences between mean shifts were 0.32 V off, where 0.25 was allowed and predicting no change gives 0.44. That supports a large change's direction, and not its size. The other quantities are unchecked. No measured shift was compared for Ge. No measured shift was compared for Th.", "limits": "There is no silicon channel, gate metal or fixed charge, and the layer was put at the interface by hand. The potentials have no explicit long-range electrostatics. PET-MAD's energies favour large dipoles more than r²SCAN's do, so it probably exaggerates differences between layers. The slab's free faces can set its gap. The melt's height is fixed by an assumed volume for each oxide, which the added thickness mostly repeats.", "note": "This is one small glass. Its step scatters from glass to glass by 0.6 to 1.2 V, depending on the layer, so only the mean of many is a prediction. A state's shares are as the DFT code divides it among the atoms, and another division would give other shares.", "zero_of_the_shifts": "The blank only adds HfO₂ to HfO₂, which should shift nothing, yet its vacuum step lies 0.26 ± 0.05 V from that of the stack with no layer, for an unknown cause. So the zero of these shifts is unsure by about that much, and those from the blank were mostly more negative than the measured ones.", "threshold_shift_of_all_cells_V": {"mean": -0.305, "standard_error": 0.062, "cells": 126, "mean_from_the_stack_with_no_layer": -0.036}, "r2SCAN": {"vacuum_step_hafnia_less_silica_eV": -0.84, "slab_gap_eV": 4.249, "highest_filled_state_shares": {"O": 0.93, "Si": 0.0, "Hf": 0.02, "Th": 0.05, "Ge": 0.0}, "lowest_empty_state_shares": {"O": 0.58, "Si": 0.08, "Hf": 0.12, "Th": 0.06, "Ge": 0.15}, "threshold_shift_V": -0.331, "largest_force_left_eV_per_angstrom": 0.04, "dopants": {"Ge": {"effective_coordination_number": 3.94, "oxygen_bond_angstrom": 1.765, "share_of_its_oxygens_on_Si": 0.5, "share_of_its_oxygens_on_Hf": 0.38}, "Th": {"effective_coordination_number": 5.71, "oxygen_bond_angstrom": 2.336, "share_of_its_oxygens_on_Si": 0.29, "share_of_its_oxygens_on_Hf": 0.64}}, "Si_O_Si_bridges": 41, "oxygens_on_one_Si": 14, "O_O_bonds": 0}, "structure_from_the_learned_potentials": {"cell_angstrom": [10.5, 10.5, 29.0], "elements": "O O O O O Si Si O O O O O O O Si O O Si O O O Si Si Si Si O O Si O O O Si O Si O O O O O O O Si O O O Si O Si O O Si Si O O Si O Si O O Si Si O O O Si O Si O O Si O Si Hf Hf Hf Hf Hf O O O O Hf O O Hf O Hf Hf Hf O O O O Hf O Hf O O O O O O O O O O O O O O O Hf Hf O Hf O Hf O O O Hf O Hf O O O O Hf O Hf O Hf Hf Hf O O O O O O O O O Hf O O O Th O O O O O Th Th O Ge O O Th O O Th Th Ge O O O", "tags": "111011110011111000011110100010110000011011011000010000010010110001100001212121212122212122111222111222212211211212212212111122111111212212212211111111111111111111111111", "positions_angstrom": [[2.808, 9.629, 10.492], [2.384, 7.247, 10.08], [9.586, 5.176, 11.99], [6.349, 4.383, 5.584], [6.903, 8.664, 9.409], [2.938, 5.833, 10.657], [3.376, 1.961, 11.284], [4.449, 5.529, 10.161], [3.03, 7.819, 5.937], [0.044, 4.913, 8.315], [9.413, 8.623, 9.836], [10.499, 0.477, 9.574], [0.106, 7.712, 12.382], [6.608, 4.982, 11.438], [3.351, 9.534, 12.012], [4.617, 9.996, 6.105], [5.6, 1.878, 5.591], [1.66, 4.864, 8.371], [2.139, 3.711, 7.339], [2.112, 4.655, 9.89], [7.613, 9.776, 11.736], [5.964, 5.068, 9.906], [2.473, 8.623, 9.247], [7.954, 4.515, 5.849], [7.996, 8.664, 10.664], [3.749, 8.804, 8.286], [10.024, 2.492, 7.27], [2.183, 3.877, 5.718], [6.174, 3.411, 9.695], [4.959, 3.397, 7.664], [4.389, 6.509, 15.952], [0.373, 1.098, 11.036], [3.728, 3.622, 5.288], [8.817, 10.15, 5.985], [9.662, 0.844, 5.253], [1.021, 2.878, 5.123], [1.15, 9.013, 8.283], [2.789, 5.828, 12.228], [6.559, 6.168, 8.9], [2.187, 6.271, 7.776], [9.785, 2.035, 11.791], [1.445, 3.647, 15.343], [5.723, 0.973, 8.063], [8.084, 7.324, 11.649], [3.554, 0.65, 12.315], [6.803, 7.678, 8.135], [1.872, 5.429, 5.309], [10.202, 9.527, 8.767], [5.679, 7.827, 6.966], [4.597, 8.64, 12.51], [5.149, 3.364, 6.036], [10.038, 2.383, 5.642], [9.385, 9.998, 7.486], [8.171, 4.303, 7.464], [5.798, 0.552, 6.481], [4.105, 1.828, 9.843], [9.48, 3.697, 8.212], [8.848, 3.365, 5.102], [1.781, 1.97, 11.016], [4.233, 8.568, 6.771], [9.342, 6.688, 12.503], [8.954, 3.339, 9.675], [7.244, 10.468, 6.101], [8.555, 5.945, 5.332], [9.135, 7.288, 6.051], [4.16, 3.148, 12.107], [5.26, 2.342, 8.838], [8.223, 7.359, 7.41], [0.26, 7.228, 6.229], [1.817, 6.752, 6.264], [8.934, 8.699, 5.25], [0.579, 9.132, 13.034], [1.038, 1.409, 23.461], [7.545, 6.401, 17.323], [3.632, 3.159, 22.376], [2.525, 2.746, 18.525], [8.88, 6.659, 22.353], [3.733, 3.079, 20.253], [2.516, 4.908, 22.081], [9.272, 1.885, 18.012], [7.761, 4.91, 22.069], [4.878, 4.811, 19.708], [5.003, 3.163, 23.85], [7.445, 10.153, 23.887], [6.297, 1.407, 23.473], [6.765, 1.651, 16.889], [3.633, 6.661, 22.374], [8.599, 3.548, 11.576], [8.878, 10.159, 22.352], [2.189, 3.156, 23.898], [5.008, 2.683, 15.173], [3.982, 1.3, 18.102], [2.786, 4.542, 15.096], [6.298, 4.909, 23.47], [10.247, 3.158, 23.828], [1.042, 4.906, 23.463], [1.498, 3.102, 16.883], [6.358, 10.233, 19.526], [8.903, 2.302, 15.137], [5.042, 1.415, 21.891], [5.043, 8.409, 21.89], [7.446, 6.659, 23.884], [2.188, 6.659, 23.89], [2.081, 0.019, 16.24], [7.762, 8.408, 22.066], [10.289, 1.412, 21.872], [9.487, 6.782, 16.846], [9.355, 6.694, 20.162], [10.29, 8.413, 21.873], [1.041, 8.382, 18.794], [2.254, 9.023, 13.16], [6.299, 8.406, 23.468], [4.711, 4.579, 16.031], [7.446, 3.16, 23.886], [1.041, 8.41, 23.461], [4.097, 6.636, 20.241], [3.631, 10.162, 22.373], [5.002, 10.162, 23.845], [4.813, 8.528, 18.192], [2.187, 10.16, 23.894], [5.693, 8.001, 19.798], [9.309, 10.25, 20.197], [5.121, 1.229, 19.801], [3.754, 10.237, 20.273], [10.248, 6.66, 23.828], [5.002, 6.66, 23.85], [0.956, 3.51, 19.589], [9.637, 8.564, 19.15], [6.29, 6.058, 19.055], [9.96, 4.819, 19.76], [7.811, 10.442, 15.125], [7.011, 1.855, 14.832], [8.879, 3.16, 22.353], [10.209, 1.527, 19.73], [2.514, 1.411, 22.078], [10.29, 4.907, 21.875], [8.923, 3.164, 20.256], [2.517, 8.413, 22.08], [5.04, 4.914, 21.89], [9.289, 9.695, 17.466], [10.246, 10.165, 23.827], [7.761, 1.408, 22.075], [10.38, 9.601, 14.369], [7.637, 3.093, 18.005], [8.997, 6.653, 14.1], [6.972, 7.783, 15.989], [8.761, 4.774, 18.178], [3.648, 0.911, 14.865], [3.92, 4.304, 17.946], [1.506, 2.226, 14.543], [0.508, 10.283, 11.935], [0.138, 4.612, 15.157], [7.578, 8.046, 18.681], [10.21, 0.715, 15.916], [6.613, 9.144, 13.724], [1.421, 0.99, 18.916], [10.25, 6.334, 15.358], [6.216, 3.063, 19.411], [7.061, 3.094, 13.018], [3.219, 6.8, 14.172], [1.245, 7.151, 15.076], [5.868, 0.667, 13.614], [6.838, 9.755, 17.192], [2.748, 9.586, 18.225], [5.595, 4.054, 12.679], [5.182, 5.172, 13.912], [6.676, 4.558, 16.71], [4.962, 9.798, 15.592]]}, "structure_after_r2SCAN": {"cell_angstrom": [10.5, 10.5, 29.0], "elements": "O O O O O Si Si O O O O O O O Si O O Si O O O Si Si Si Si O O Si O O O Si O Si O O O O O O O Si O O O Si O Si O O Si Si O O Si O Si O O Si Si O O O Si O Si O O Si O Si Hf Hf Hf Hf Hf O O O O Hf O O Hf O Hf Hf Hf O O O O Hf O Hf O O O O O O O O O O O O O O O Hf Hf O Hf O Hf O O O Hf O Hf O O O O Hf O Hf O Hf Hf Hf O O O O O O O O O Hf O O O Th O O O O O Th Th O Ge O O Th O O Th Th Ge O O O", "tags": "111011110011111000011110100010110000011011011000010000010010110001100001212121212122212122111222111222212211211212212212111122111111212212212211111111111111111111111111", "positions_angstrom": [[2.799, 9.649, 10.46], [2.404, 7.252, 10.074], [9.627, 5.202, 11.866], [6.349, 4.383, 5.584], [6.912, 8.667, 9.401], [2.963, 5.831, 10.63], [3.393, 1.976, 11.273], [4.44, 5.512, 10.052], [3.03, 7.819, 5.937], [0.044, 4.913, 8.315], [9.436, 8.573, 9.797], [10.489, 0.471, 9.578], [0.163, 7.705, 12.294], [6.595, 5.028, 11.404], [3.389, 9.543, 11.957], [4.617, 9.996, 6.105], [5.6, 1.878, 5.591], [1.66, 4.864, 8.371], [2.139, 3.711, 7.339], [2.098, 4.66, 9.892], [7.698, 9.838, 11.647], [5.969, 5.071, 9.874], [2.468, 8.625, 9.238], [7.954, 4.515, 5.849], [8.033, 8.671, 10.629], [3.749, 8.804, 8.286], [10.024, 2.492, 7.27], [2.183, 3.877, 5.718], [6.2, 3.41, 9.681], [4.959, 3.397, 7.664], [4.47, 6.499, 15.937], [0.404, 1.097, 11.028], [3.728, 3.622, 5.288], [8.817, 10.15, 5.985], [9.662, 0.844, 5.253], [1.021, 2.878, 5.123], [1.15, 9.013, 8.283], [2.885, 5.82, 12.204], [6.576, 6.172, 8.879], [2.187, 6.271, 7.776], [9.832, 2.045, 11.787], [1.569, 3.617, 15.172], [5.723, 0.973, 8.063], [8.105, 7.364, 11.663], [3.59, 0.652, 12.274], [6.803, 7.678, 8.135], [1.872, 5.429, 5.309], [10.202, 9.527, 8.767], [5.679, 7.827, 6.966], [4.654, 8.652, 12.396], [5.149, 3.364, 6.036], [10.038, 2.383, 5.642], [9.385, 9.998, 7.486], [8.171, 4.303, 7.464], [5.798, 0.552, 6.481], [4.114, 1.837, 9.831], [9.48, 3.697, 8.212], [8.848, 3.365, 5.102], [1.803, 1.974, 10.985], [4.233, 8.568, 6.771], [9.398, 6.688, 12.444], [8.957, 3.298, 9.657], [7.244, 10.468, 6.101], [8.555, 5.945, 5.332], [9.135, 7.288, 6.051], [4.188, 3.159, 12.084], [5.274, 2.346, 8.84], [8.223, 7.359, 7.41], [0.26, 7.228, 6.229], [1.817, 6.752, 6.264], [8.934, 8.699, 5.25], [0.637, 9.104, 12.989], [1.124, 1.342, 23.317], [7.647, 6.351, 17.207], [3.719, 3.092, 22.232], [2.6, 2.686, 18.372], [8.967, 6.592, 22.209], [3.8, 2.999, 20.11], [2.602, 4.84, 21.937], [9.344, 1.816, 17.88], [7.848, 4.842, 21.925], [4.949, 4.747, 19.575], [5.09, 3.096, 23.706], [7.532, 10.086, 23.742], [6.384, 1.34, 23.329], [6.824, 1.602, 16.798], [3.72, 6.593, 22.23], [8.652, 3.546, 11.559], [8.965, 10.091, 22.208], [2.276, 3.089, 23.754], [5.115, 2.707, 15.066], [4.057, 1.223, 17.942], [2.892, 4.553, 15.002], [6.384, 4.841, 23.326], [10.334, 3.091, 23.684], [1.128, 4.839, 23.319], [1.617, 2.989, 16.69], [6.444, 10.215, 19.391], [8.992, 2.302, 15.033], [5.129, 1.348, 21.747], [5.13, 8.342, 21.746], [7.533, 6.592, 23.74], [2.275, 6.592, 23.746], [2.141, -0.036, 16.106], [7.848, 8.341, 21.922], [10.376, 1.345, 21.728], [9.609, 6.724, 16.772], [9.423, 6.627, 20.029], [10.377, 8.346, 21.729], [1.119, 8.32, 18.691], [2.312, 9.006, 13.108], [6.386, 8.339, 23.324], [4.803, 4.575, 15.954], [7.532, 3.093, 23.742], [1.128, 8.343, 23.317], [4.167, 6.572, 20.105], [3.717, 10.095, 22.229], [5.088, 10.095, 23.701], [4.902, 8.5, 18.081], [2.274, 10.092, 23.75], [5.764, 7.923, 19.67], [9.391, 10.188, 20.056], [5.194, 1.186, 19.662], [3.825, 10.181, 20.125], [10.335, 6.593, 23.684], [5.088, 6.593, 23.706], [1.04, 3.454, 19.411], [9.715, 8.496, 19.013], [6.355, 5.985, 18.924], [10.05, 4.765, 19.618], [7.882, 10.431, 15.028], [7.101, 1.846, 14.745], [8.966, 3.092, 22.209], [10.282, 1.458, 19.591], [2.601, 1.344, 21.934], [10.377, 4.84, 21.731], [9.01, 3.103, 20.11], [2.604, 8.345, 21.936], [5.127, 4.846, 21.746], [9.343, 9.648, 17.354], [10.332, 10.097, 23.683], [7.848, 1.341, 21.931], [10.409, 9.524, 14.318], [7.717, 3.045, 17.902], [9.097, 6.598, 14.04], [7.095, 7.742, 15.896], [8.852, 4.711, 18.052], [3.725, 0.934, 14.808], [3.973, 4.244, 17.83], [1.684, 2.23, 14.327], [0.555, 10.288, 11.928], [0.254, 4.575, 15.022], [7.64, 7.985, 18.574], [10.272, 0.675, 15.843], [6.67, 9.167, 13.614], [1.482, 0.924, 18.745], [10.368, 6.289, 15.273], [6.285, 3.013, 19.299], [7.104, 3.108, 12.946], [3.336, 6.813, 14.131], [1.346, 7.134, 15.008], [5.937, 0.693, 13.508], [6.895, 9.702, 17.084], [2.814, 9.542, 18.108], [5.63, 4.061, 12.635], [5.273, 5.208, 13.86], [6.766, 4.51, 16.614], [5.027, 9.719, 15.421]]}, "run_times": ["melt and quench of 2 cells with the learned potential PET-MAD, 64 runs (168 atoms): 3,576 to 6,918 s each on 4 vCPUs (AMD EPYC, Intel Xeon).", "r²SCAN relaxation, 127 runs (168 atoms): 183 to 1,219 s each on 16 vCPUs (AMD EPYC, Intel Xeon).", "HSE06 single point, 4 runs (168 atoms): 518 to 1,259 s each on 16 vCPUs (AMD EPYC, Intel Xeon)."]}